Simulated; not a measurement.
{"formula": "FeB4O7", "space_group": "P2_1/m", "property": "vacancy", "of": {"defect": "O vacancy", "site": ["O", "4f", 0.1913, 0.5228, 0.452], "charge": 0}, "method": {"name": "r²SCAN+U (U = 2.5 eV on Fe) supercell, relaxed in a fixed cell", "program": "dft", "known_error": ""}, "notes": ["It is in an antiferromagnetic supercell of 144 atoms that repeats every 10.9 Å.", "With a U, the energy of elemental O has a shift that is fitted to measured formation enthalpies.", "In the compound the chemical potential of O is at most its element's, and wherever it is lower, the vacancy costs less by as much.", "Only the neutral defect was calculated, though in a crystal with a gap a charged one may cost less.", "An element's sites are numbered in the order in which the structure lists them.", "The remaining notes are on the crystal's structure and ground state.", "In our tests on oxides, the gap in r²SCAN with a U missed measured ones by 0.5 eV on average, and was about as often too wide as too narrow.", "r²SCAN+U can choose the wrong magnetic order, or give one to a crystal that really has none.", "With a U, an order of the d orbitals can distort a crystal far more than it really does."], "caution": "Some of these results are doubtful; see the notes after them.", "structure": {"cell": {"a": 6.322, "b": 5.188, "c": 6.362, "beta": 117.66}, "sites": [["Fe", "2e", 0.2276, 0.25, 0.2258], ["B", "2e", 0.6847, 0.25, 0.9213], ["B", "2e", 0.9188, 0.25, 0.6817], ["B", "4f", 0.296, 0.5002, 0.7056], ["O", "2e", 0.1922, 0.25, 0.756], ["O", "2e", 0.7569, 0.25, 0.1924], ["O", "2e", 0.913, 0.25, 0.9104], ["O", "4f", 0.1913, 0.5228, 0.452], ["O", "4f", 0.4488, 0.5233, 0.1874]], "relaxed_in": "r²SCAN+U (U = 2.5 eV on Fe)", "starting_structure": "a calculated one from the Materials Project"}, "values": {"formation_energy_with_its_atom_put_in_its_element_eV": 6.5, "element_as": "O₂'s fitted energy", "change_of_net_moment_muB": 0.0}, "ground_state": {"method": "r²SCAN+U", "program": "dft", "energy_above_hull_meV_per_atom": 7, "magnetic_order": "antiferromagnetic"}, "notes_on_the_results": {"notes": ["Those differ slightly, which adds to the error of any difference between the runs, and can by itself fail a check.", "Of the sites that DFT relaxed, the cheapest is O4.", "Relaxing moves the nearest atoms: 2 B by 0.23 Å inwards. The distances that shorten by 0.4 Å or more, to under 3.6 Å, are 1 B–B from 2.55 to 2.04 Å, 1 B–O from 3.47 to 3.05 Å and 1 B–O from 3.74 to 3.29 Å.", "The crystal's gap in r²SCAN+U is 3.19 eV, and the vacancy leaves no level deep in it, and no free electrons or holes. Its empty levels lie down to about 0.1 eV under the conduction band, and its filled levels lie in the valence band or near it, so any electrons that it frees lie that low, which doesn't rule out a deep donor.", "Taken as a simple anion's, the vacancy frees two electrons. A U can hold them on single atoms, so relaxations were started with them on chosen atoms, and with none chosen. In the lowest, no single atom with a U takes up much of them. Every start ended in that state. Other placements may be lower.", "A learned potential (PET-OMat) gave DFT its first guesses. It also pushed the atoms around this vacancy to look for other minima, and the lowest that it reached in that way led DFT to the same energy as another starting structure. Also relaxed: another O4 from its first guess, at the same energy (its largest move is O's 0.28 Å and its shortest new contact is B–B at 2.04 Å); O5 from its first guess, 0.03 eV higher (its largest move is B's 0.27 Å and its shortest new contact is B–B at 2.07 Å); another O5 from its first guess, 0.05 eV higher (its largest move is B's 0.26 Å and its shortest new contact is B–B at 2.07 Å); O3 from its first guess, 0.33 eV higher; O3 from a pushed guess, 0.39 eV higher; O5 from a pushed guess, 0.92 eV higher; another O4 from a pushed guess, 0.92 eV higher; another O5 from a pushed guess, 0.95 eV higher; O1, 1.00 eV higher; O2, 1.02 eV higher.", "The remaining notes are on the crystal's structure and ground state.", "The crystal's structure is within 0.1 Å of space group Cmcm.", "The crystal's relaxation began in space group Cmcm with 24 atoms in the primitive cell, and didn't keep that symmetry."]}, "run_times": {"this_property": ["Choice of a supercell: 2 s on 16 vCPUs (AMD EPYC).", "The learned potential PET-OMat, relaxations of a supercell with a vacancy (143 atoms, 7 defect positions): 4.7 min on 16 vCPUs (AMD EPYC).", "r²SCAN+U relaxation in a fixed cell, with its SCF unconverged, 2 runs (143 atoms, 8 k-points, spin-polarised): 12 to 18 min each on 16 vCPUs.", "r²SCAN+U relaxation in a fixed cell, unfinished (143 atoms, 8 k-points, spin-polarised): 5.0 h on 32 vCPUs (Intel Xeon).", "r²SCAN+U relaxation in a fixed cell, 36 runs (8 k-points, spin-polarised): from 3.5 min (143 atoms, 8 steps) to 55 min (143 atoms, 24 steps) on 16 vCPUs, summing to 9.1 h.", "r²SCAN+U single point, 6 runs (spin-polarised): from 30 s (48 atoms, 24 k-points) to 5.6 min (143 atoms, 3×3×3 k-mesh) on 16 vCPUs, summing to 17 min.", "r²SCAN+U relaxation in a fixed cell (143 atoms, 8 k-points, spin-polarised, 13 steps): 4.6 h on 32 vCPUs (Intel Xeon).", "Together these used 466 vCPU-hours.", "Its runs, timed or not, include those on the perfect crystal, but not any shared ones behind its element's energy."]}}